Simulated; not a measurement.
{"material": "amorphous Si₁₅Ge₅Te₄₅Se₃₅", "nominal_atomic_percent": {"Ge": 5.0, "Se": 35.0, "Si": 15.0, "Te": 45.0}, "how_its_cells_were_made": "A learned potential (a NEP) cooled 6 melts of about 100 atoms (starting temperature 1200 K) at 0.7 K/ps, under 0.3 GPa, and another, PET-MAD, annealed them. VASP, in r²SCAN+rVV10 without spin, then relaxed each glass's atoms and volume at 0 K. The melts were cooled under a load, which was chosen to bring six trial glasses near their measured densities. So fast a quench leaves more disorder than a real glass has, and the composition may really crystallise or unmix.", "caution": "Some of these results are doubtful; see the notes after them.", "cell": "Number 6 of 6. One cell's values scatter about the glass's.", "atoms_in_the_cell": {"Ge": 5, "Se": 35, "Si": 15, "Te": 45}, "structure": {"method": "A learned potential's quench, last relaxed in r²SCAN+rVV10 by our DFT code.", "cubic_cell_side_angstrom": 15.055, "positions_angstrom": {"Ge": [[13.0, 10.21, 0.96], [4.86, 2.05, 9.47], [1.35, 5.1, 4.91], [13.33, 3.5, 1.25], [13.87, 8.55, 9.28]], "Se": [[0.94, 13.91, 0.22], [1.91, 14.73, 10.64], [12.05, 7.17, 9.93], [0.23, 10.44, 1.73], [12.83, 8.79, 14.11], [14.98, 6.8, 3.98], [3.63, 5.26, 4.37], [2.26, 5.3, 12.91], [0.86, 3.3, 10.05], [6.45, 3.74, 8.87], [12.31, 11.92, 6.61], [1.93, 13.14, 3.51], [11.53, 0.65, 6.33], [14.74, 0.32, 8.02], [0.51, 4.3, 1.01], [13.66, 4.5, 12.74], [9.01, 3.6, 6.12], [11.31, 13.54, 9.53], [8.79, 13.38, 6.9], [8.41, 10.13, 5.23], [4.38, 3.1, 11.59], [9.48, 5.13, 9.17], [13.39, 0.89, 11.48], [9.83, 10.08, 8.78], [9.15, 1.29, 9.21], [0.82, 5.61, 7.23], [13.17, 10.59, 10.29], [6.78, 0.94, 6.25], [4.6, 13.13, 0.8], [12.46, 3.31, 8.98], [10.56, 3.01, 12.13], [11.76, 5.21, 0.73], [1.33, 1.75, 13.44], [13.02, 1.51, 14.97], [14.06, 8.97, 6.91]], "Si": [[11.71, 11.43, 8.76], [11.02, 13.73, 7.23], [8.49, 11.16, 7.23], [2.73, 14.22, 1.62], [14.3, 6.84, 6.15], [14.15, 2.26, 13.16], [7.83, 2.4, 7.67], [2.14, 3.24, 11.93], [10.35, 3.1, 9.86], [0.19, 1.1, 10.12], [0.25, 12.69, 2.03], [1.58, 14.15, 8.45], [0.27, 5.35, 14.04], [8.22, 1.93, 4.77], [11.68, 5.4, 8.56]], "Te": [[3.97, 9.57, 1.68], [5.77, 14.7, 9.95], [6.17, 11.2, 8.27], [10.02, 8.1, 5.91], [10.16, 0.46, 3.95], [4.76, 11.16, 5.83], [9.03, 6.49, 3.87], [7.74, 3.59, 14.58], [5.52, 10.51, 12.47], [6.86, 3.07, 2.97], [6.19, 7.12, 7.08], [3.53, 14.57, 6.91], [1.12, 11.64, 8.44], [13.04, 13.48, 2.77], [3.7, 12.49, 13.36], [9.13, 0.05, 1.12], [7.73, 11.72, 11.2], [6.07, 0.71, 1.57], [8.7, 12.69, 2.4], [6.36, 0.58, 12.55], [4.82, 7.25, 9.51], [6.82, 9.07, 2.05], [9.75, 9.93, 14.09], [1.01, 7.62, 10.3], [6.98, 8.03, 10.99], [3.35, 1.54, 2.01], [2.46, 9.93, 6.56], [3.19, 2.15, 7.48], [0.74, 2.63, 4.25], [1.71, 9.51, 12.17], [9.87, 8.15, 1.61], [0.23, 7.86, 14.59], [12.19, 12.6, 0.32], [5.17, 7.16, 13.7], [9.67, 4.07, 1.71], [11.89, 9.31, 3.12], [3.31, 11.16, 10.47], [7.04, 6.49, 0.52], [7.65, 11.28, 0.18], [8.38, 13.77, 12.99], [3.26, 7.08, 0.78], [13.12, 2.72, 3.73], [8.94, 4.96, 12.59], [12.03, 5.7, 6.09], [4.43, 7.67, 5.07]]}}, "density": {"method": "The volume that VASP's r²SCAN+rVV10 gave after the learned potential's quench.", "known_error": "It was about 4% under the measured density in 32 chalcogenide glasses and films.", "g_per_cm3": 4.52}, "thermal_conductivity": {"method": "Calculated by the harmonic theory of Allen and Feldman, in r²SCAN+rVV10 without spin, by our plane-wave PAW DFT code. That relaxed the cell's atoms again at its volume, to 0.003 eV/Å, and found its force constants by perturbation theory, at 300 eV and Γ. They were interpolated to 4×4×4 wavevectors, with the long-ranged forces of the Born charges. A mode's diffusivity sums its couplings to the others by the heat flux, and we gave that sum's delta function a Gaussian's standard deviation of 0.35 meV, which is four spacings of the lower half of the modes. The modes have Bose–Einstein statistics, and the structure is frozen at every temperature. Anharmonicity, the long free paths of sound waves, any electrons' heat and a film's interfaces are left out.", "known_error": "It usually reads low, and it failed its check on changes. For about 35 chalcogenide glasses and films at room temperature, it gave a median of about 0.75 of the measured value, and 0.6 to 1.15 for eight in ten. Most bulk selenides read about 0.7, as did Ge₂Sb₂Te₅, the best-measured film, while one laboratory's films and two Te-rich glasses mostly read high. It followed the changes among bulk Ge–Ga–Se glasses, but among like tellurides it did worse than assuming none. Other temperatures are unchecked, and many such glasses soften or crystallise below 600 K.", "at_300_k_w_per_m_k": 0.119, "along_x_y_and_z_at_300_k_w_per_m_k": [0.131, 0.118, 0.106], "by_temperature_w_per_m_k": {"100 K": 0.11, "150 K": 0.114, "200 K": 0.117, "250 K": 0.118, "300 K": 0.119, "400 K": 0.119, "500 K": 0.12, "600 K": 0.12}}, "dielectric_response": {"method": "Perturbation theory in r²SCAN+rVV10 by our DFT code, on one shifted k-point, with the ions' part from the harmonic modes at Γ. One soft mode can dominate that part in a cell.", "known_error": "These weren't checked against measurements, and defect levels in a quenched cell's gap can inflate them. In 99 chalcogenide cells the electronic constant was a median 6% above that of a method in VASP, and the static one 9%. In this cell, the program warned that the k-points may be too few for this response.", "electronic_dielectric_constant": 9.86, "static_dielectric_constant": 17.0, "mean_born_charges_e": {"Ge": 2.43, "Se": -1.49, "Si": 2.45, "Te": 0.07}}, "notes_on_the_results": {"caution": ["Some or all of this glass's cells have partly unmixed, into domains about as wide as a cell. So the values can depend on the cell's size, and needn't be a uniform glass's. "]}, "run_times": ["r²SCAN+rVV10 relaxation, perturbation theory with a field and Allen–Feldman sums in our DFT code (100 atoms): 2,803 s on 16 vCPUs (AMD EPYC)."]}